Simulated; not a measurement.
{"material": "I4/mcm W₅Si₃(110) on C2/m TaSb₂(10-1)", "family": "joints between two conductors", "design": {"substrate": "TaSb2", "film": "W5Si3", "fit": 1}, "method": "One abrupt interface between two stoichiometric slabs in vacuum, at 0 K, with the film strained to the substrate. Indices are on the axes of each space group's standard setting. Each crystal was relaxed beforehand in r²SCAN+rVV10 in VASP. The learned potential PET-MAD ranked its faces and endings, and with D3 chose the arrangement, and but for magnetic metals and some other magnets set the film's thinning and inner displacements and each slab's far face, which DFT holds as they are. r²SCAN+rVV10 in our DFT code (PAW, 480 eV, dipole correction) relaxed up to 6 Å on each side of the interface, and the same atoms of each slab alone, for up to three pairs of endings. The values are those of the pair with the highest work of separation less the cost of its two cuts, which is the potential's less what the bare slabs gain in DFT.", "check_against_measurements": {"summary": "The works were compared with published values for 30 pairs. The 6 pairs of solid elements, whose values rest on estimated surface energies, were 0.27 J/m² off (root mean square), but the 24 of a metal on a carbide, nitride or boride, mostly measured as liquid drops and then raised by 28% (the median by which the solid metals' calculated surface energies exceed their liquids' measured surface tensions), were 1.3 J/m² too high on average, and their differences hardly beat predicting none (1.15 against 1.26 J/m²). The work functions of 41 faces, nearly all of elements, were 0.31 eV off, and 0.11 eV too low on average. Works between other compounds, and the distance, are unchecked. About a fifth of the library was added after this comparison: most of its magnets, ordered alloys and semimetals, every crystal of over 24 atoms, and those with Pr, Nd or a noble gas.", "properties": {"work of separation": {"bar": "missed, with an error in a change of 1.18 J/m², against a bar of 0.45 and 1.44 for predicting no change", "least_change_taken_as_resolved": "1.45 J/m²"}, "contact potential": {"bar": "missed, with an error in a change of 0.41 eV, against a bar of 0.30 and 0.82 for predicting no change", "least_change_taken_as_resolved": "0.45 eV"}}}, "warnings": ["Nothing tests how far the two crystals would react in time, or whether this interface could be grown. Other faces, endings or oxygen contents can give very different values."], "caution": "Some of these results are doubtful; see the notes after them.", "substrate": {"formula": "TaSb2", "space_group": "C2/m", "lattice_lengths_A": [10.245, 3.672, 8.328], "face": "(10-1)", "cells_in_the_ending": 1, "outer_planes_before_relaxing": "Sb, Sb at 0.7 Å, Ta at 1.3 Å, Ta at 1.9 Å", "on_the_relaxed_bare_face": "each element's outermost atom lies at a depth of 0.0 Å for Sb and 1.3 Å for Ta", "bare_work_function_eV": 4.9}, "film": {"formula": "W5Si3", "space_group": "I4/mcm", "lattice_lengths_A": [9.595, 9.595, 4.925], "face": "(110)", "cells_in_the_ending": 1, "outer_planes_before_relaxing": "W₂Si, W₂ at 1.0 Å, W₂Si₂ at 2.4 Å", "on_the_relaxed_bare_face": "each element's outermost atom lies at a depth of 0.0 Å for Si and 0.3 Å for W", "note": "The lattice lengths are the unstrained crystal's, and the bare levels the strained film's.", "bare_work_function_eV": 4.65}, "fit": "2 cells of W₅Si₃(110) on 2 of TaSb₂(10-1), with [1-11] along [010], in 68.8 Å² and 100 atoms; the film is strained by +2.9% and +0.1% in the plane and −0.9% along its normal", "values": {"work_of_separation_J_per_m2": 2.03, "shortest_distance_across_A": 2.5, "contact_potential_eV": -0.25}, "standard_errors": {}, "definitions": {"work_of_separation_J_per_m2": "The energy to part the interface into two relaxed slabs, with the film still strained.", "shortest_distance_across_A": "The shortest distance between an atom of the substrate and one of the film.", "contact_potential_eV": "The film's work function less the substrate's, on the bare faces that join."}, "search": ["the learned potential PET-MAD, with D3's dispersion, relaxed 30 placings of 3 pairs of endings, and has a work of separation of 2.15 J/m² for this one", "TaSb₂ ends, before relaxing and in one cell of its face, in Sb, Sb at 0.7 Å, Ta at 1.3 Å, Ta at 1.9 Å", "W₅Si₃ ends, before relaxing and in one cell of its face, in W₂Si, W₂ at 1.0 Å, W₂Si₂ at 2.4 Å"], "other_endings": ["in the same DFT with W₅Si₃ ending in Si, W₂Si at 1.0 Å, W₂ at 2.0 Å (the cut goes through a plane of Si₂, and leaves it partly filled, with Si), which ranks 0.17 J/m² behind: contact potential +0.05 eV and work of separation 1.88 J/m², with a bare work function of 4.94 eV for W₅Si₃ and Si–Ta nearest across (its joined cell's furthest atom, of Si, moved 0.40 Å)", "in the same DFT with W₅Si₃ ending in Si₂, W₂Si at 1.0 Å, W₂ at 2.0 Å, which ranks 0.73 J/m² behind: contact potential −0.03 eV and work of separation 1.33 J/m², with a bare work function of 4.86 eV for W₅Si₃ and Si–Sb nearest across (its joined cell's furthest atom, of Sb, moved 0.78 Å)"], "bonding": "shortest distance across 2.50 Å (Si–Sb, the film's atom first); contacts within 1.17 times their covalent radii and 0.7 Å of both atoms' shortest: Si–Sb 2.9 per nm² at 2.50–2.62 Å, W–Sb 16.0 per nm² at 2.70–3.36 Å, W–Ta 4.4 per nm² at 2.90–3.22 Å", "structure": {"cell_A": [[-7.344, 0.0, 0.0], [-3.672, -9.37, 0.0], [0.0, 0.0, 38.4]], "symbols": "Sb Sb Ta Ta Sb Sb Sb Sb Ta Ta Sb Sb Sb Sb Ta Ta Sb Sb Sb Sb Ta Ta Sb Sb Sb Sb Ta Ta Sb Sb Sb Sb Ta Ta Sb Sb Si Si W W Si W W W W Si Si W W Si W W Si Si W W Si W W W W Si Si W W Si W W Si Si W W Si W W W W Si Si W W Si W W Si Si W W Si W W W W Si Si W W Si W W", "substrate_atoms": 36, "positions_from_the_learned_potential_A": [[-5.51, -6.87, 6.77], [-5.51, -3.08, 7.26], [-7.35, -5.03, 8.19], [-3.67, -7.98, 8.74], [-5.5, -0.84, 9.04], [-5.51, -6.23, 10.06], [-3.67, -3.56, 10.63], [-3.67, -9.06, 11.36], [-5.51, -1.77, 11.95], [-5.49, -4.76, 12.61], [-3.68, -6.9, 13.12], [-7.34, -2.96, 13.93], [-5.47, -0.43, 14.49], [-5.53, -5.78, 15.32], [-7.39, -7.9, 15.62], [-3.64, -1.79, 16.73], [-5.03, -4.28, 17.76], [-5.61, -8.48, 17.62], [-9.18, -6.87, 6.77], [-1.83, -3.08, 7.26], [-3.67, -5.03, 8.19], [-7.34, -7.98, 8.74], [-1.83, -0.84, 9.04], [-9.18, -6.23, 10.06], [-7.34, -3.56, 10.63], [-7.34, -9.06, 11.36], [-1.84, -1.77, 11.95], [-9.2, -4.77, 12.59], [-7.33, -6.86, 13.06], [-3.67, -2.99, 13.96], [-1.91, -0.38, 14.56], [-9.17, -5.79, 15.28], [-3.6, -7.91, 15.75], [-7.42, -1.34, 16.54], [-1.55, -3.55, 16.99], [-8.95, -9.12, 17.49], [-4.2, -2.04, 31.63], [-5.12, -4.38, 31.63], [-2.74, -3.92, 30.55], [-7.49, -4.85, 30.55], [-7.87, -2.04, 30.55], [-5.66, -2.85, 29.62], [-2.74, -1.23, 29.61], [-9.25, -5.55, 28.19], [-8.33, -3.22, 28.19], [-3.62, -3.59, 28.24], [-6.62, -5.18, 28.24], [-2.79, -1.22, 26.88], [-5.61, -2.86, 26.88], [-7.87, -2.04, 25.98], [-7.49, -4.85, 25.86], [-2.74, -3.91, 25.86], [-5.12, -4.38, 24.87], [-4.2, -2.04, 24.87], [-1.83, -1.59, 23.87], [-6.57, -2.53, 23.85], [-8.76, -4.31, 23.76], [-6.51, -5.18, 22.83], [-3.69, -3.54, 22.82], [-8.31, -3.24, 21.39], [-9.26, -5.56, 21.59], [-2.67, -1.25, 21.49], [-5.7, -2.86, 21.42], [-3.58, -3.47, 20.11], [-6.52, -5.19, 20.13], [-8.83, -4.7, 19.2], [-6.53, -2.29, 19.08], [-1.76, -1.46, 19.15], [-6.03, -6.73, 31.63], [-6.95, -9.07, 31.63], [-4.58, -8.6, 30.55], [-5.66, -0.17, 30.55], [-9.71, -6.73, 30.55], [-7.5, -7.53, 29.62], [-4.57, -5.92, 29.61], [-7.41, -0.87, 28.19], [-10.17, -7.9, 28.19], [-5.45, -8.27, 28.24], [-4.79, -0.5, 28.24], [-4.63, -5.9, 26.88], [-7.44, -7.54, 26.88], [-9.71, -6.72, 25.98], [-5.66, -0.17, 25.86], [-4.58, -8.6, 25.86], [-6.95, -9.07, 24.87], [-6.03, -6.72, 24.87], [-3.68, -6.24, 23.88], [-8.4, -7.18, 23.9], [-10.63, -9.1, 23.81], [-4.7, -0.53, 22.86], [-5.54, -8.25, 22.9], [-10.17, -7.91, 21.62], [-7.41, -0.89, 21.58], [-4.51, -5.88, 21.5], [-7.56, -7.52, 21.58], [-5.57, -8.2, 20.29], [-4.71, -0.55, 20.19], [-10.74, -9.04, 19.35], [-8.46, -7.2, 19.34], [-3.64, -6.34, 19.26]], "relaxed_positions_A": [[-5.51, -6.87, 6.77], [-5.51, -3.08, 7.26], [-7.35, -5.03, 8.19], [-3.67, -7.98, 8.74], [-5.5, -0.84, 9.04], [-5.51, -6.23, 10.06], [-3.67, -3.56, 10.63], [-3.67, -9.06, 11.36], [-5.51, -1.77, 11.95], [-5.5, -4.75, 12.6], [-3.69, -6.88, 13.15], [-7.34, -2.93, 13.9], [-5.49, -0.38, 14.49], [-5.56, -5.73, 15.38], [-7.42, -7.88, 15.67], [-3.58, -1.69, 16.69], [-4.98, -4.24, 17.81], [-5.65, -8.47, 17.63], [-9.18, -6.87, 6.77], [-1.83, -3.08, 7.26], [-3.67, -5.03, 8.19], [-7.34, -7.98, 8.74], [-1.83, -0.84, 9.04], [-9.18, -6.23, 10.06], [-7.34, -3.56, 10.63], [-7.34, -9.06, 11.36], [-1.84, -1.77, 11.95], [-9.18, -4.76, 12.59], [-7.34, -6.85, 13.09], [-3.67, -2.97, 13.93], [-1.9, -0.31, 14.55], [-9.18, -5.72, 15.33], [-3.62, -7.83, 15.81], [-7.41, -1.31, 16.46], [-1.53, -3.46, 17.07], [-8.99, -9.15, 17.52], [-4.2, -2.04, 31.68], [-5.12, -4.39, 31.69], [-2.75, -3.92, 30.6], [-7.5, -4.85, 30.61], [-7.88, -2.05, 30.61], [-5.67, -2.85, 29.67], [-2.74, -1.23, 29.66], [-9.25, -5.55, 28.24], [-8.34, -3.22, 28.24], [-3.62, -3.59, 28.29], [-6.63, -5.18, 28.29], [-2.8, -1.22, 26.94], [-5.61, -2.86, 26.94], [-7.87, -2.04, 26.03], [-7.5, -4.86, 25.92], [-2.75, -3.91, 25.92], [-5.12, -4.38, 24.92], [-4.2, -2.04, 24.92], [-1.84, -1.6, 23.91], [-6.57, -2.53, 23.87], [-8.75, -4.28, 23.79], [-6.53, -5.2, 22.87], [-3.71, -3.53, 22.87], [-8.33, -3.23, 21.4], [-9.25, -5.55, 21.63], [-2.65, -1.21, 21.54], [-5.72, -2.86, 21.43], [-3.53, -3.46, 20.2], [-6.54, -5.15, 20.16], [-8.85, -4.76, 19.2], [-6.58, -2.25, 19.07], [-1.78, -1.42, 19.19], [-6.04, -6.73, 31.68], [-6.96, -9.07, 31.69], [-4.58, -8.61, 30.6], [-5.66, -0.17, 30.61], [-9.71, -6.73, 30.61], [-7.5, -7.54, 29.67], [-4.58, -5.92, 29.66], [-7.41, -0.87, 28.24], [-10.17, -7.9, 28.24], [-5.46, -8.28, 28.29], [-4.79, -0.5, 28.29], [-4.63, -5.91, 26.94], [-7.45, -7.55, 26.94], [-9.71, -6.73, 26.03], [-5.66, -0.17, 25.92], [-4.58, -8.6, 25.92], [-6.96, -9.07, 24.92], [-6.04, -6.73, 24.92], [-3.68, -6.24, 23.92], [-8.39, -7.17, 23.95], [-10.63, -9.11, 23.87], [-4.71, -0.52, 22.89], [-5.52, -8.24, 22.93], [-10.18, -7.9, 21.68], [-7.41, -0.89, 21.63], [-4.52, -5.88, 21.54], [-7.58, -7.52, 21.63], [-5.61, -8.16, 20.31], [-4.71, -0.6, 20.22], [-10.74, -9.02, 19.47], [-8.5, -7.24, 19.39], [-3.65, -6.34, 19.29]], "largest_force_eV_per_A": 0.079}, "notes_on_the_results": {"warnings": ["TaSb₂ has few states at its Fermi level, which its faces, strain or doping can therefore move, and it's calculated without spin–orbit coupling."]}, "run_times": ["structure search with the learned potential PET-MAD and D3 (100 atoms): 201 s on 16 vCPUs (AMD EPYC).", "r²SCAN+rVV10 relaxation of a slab in our DFT code, 7 runs (36 to 100 atoms): 41 to 158 s each on 16 vCPUs (AMD EPYC).", "r²SCAN+rVV10 single point of a slab in our DFT code, 3 runs (100 atoms): 362 to 457 s each on 60 vCPUs (Intel Xeon).", "r²SCAN+rVV10 single point of a slab in our DFT code, 4 runs (36 to 64 atoms): 71 to 195 s each on 16 vCPUs (AMD EPYC, Intel Xeon)."]}